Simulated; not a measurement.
{"series": "Loss of I from MOI3 as a radical, in the gas", "what_changes": "the central atom, M", "about": "These values are gathered from the members' own records, and the series may have further members that aren't given here. A pair of members is compared in the methods that have both. The methods disagree on it if two put it in opposite orders, each by more than any stated margin, and it's otherwise too close to tell if one is within that margin. Signs are counted likewise. A percentage is null where the mean size is within the margin. Agreement between methods doesn't show that they're right.", "quantities": [{"quantity": "the reaction's enthalpy at 298 K, in kJ/mol", "methods_and_checks": ["Single points, in Gaussian bases, on PBE0-D3(BJ) structures, with shared vibrational and spin–orbit terms. CCSD(T) is in a triple-zeta basis, with MP2's correction to quadruple zeta. A member may never have been made. The check that follows covers only the members that are marked as within it. On 30 measured transition metals' bond enthalpies (nearly all to F, Cl or methyl, and none of them to Zr or Hf), ωB97M-V is off by a mean of 18 kJ/mol (4.8%), and passes the marks that were set beforehand."], "members": [{"member": "VOI3", "note": "It's within the check. ωB97M-V's reaction energy is 52 kJ/mol below CCSD(T)'s 230 (both electronic), so the main value is unsure.", "ωB97M-V": 146.4, "PBE0-D3(BJ)": 183.7, "r²SCAN-D4": 221.5, "ωB97M(2)": 244.4, "CCSD(T)": 198.8}, {"member": "NbOI3", "note": "ωB97M-V's reaction energy is 26 kJ/mol below CCSD(T)'s 326 (both electronic), so the main value is unsure.", "ωB97M-V": 267.6, "PBE0-D3(BJ)": 293.5, "r²SCAN-D4": 301.6, "ωB97M(2)": 298.1, "CCSD(T)": 293.3}], "agreement": {"margin": 4.0, "all methods": {"on_each_member's_sign": {"agree": 2, "disagree": 0}, "on_each_pair's_order": {"agree": 1, "disagree": 0}}, "PBE0-D3(BJ) against ωB97M-V": {"on_each_member's_sign": {"agree": 2, "disagree": 0}, "on_each_pair's_order": {"agree": 1, "disagree": 0}, "mean_difference": 31.6, "mean_absolute_difference_as_percent_of_the_mean_size": 15.3, "mean_absolute_difference_in_changes_between_members_as_percent_of_their_mean_size": 9.4}, "r²SCAN-D4 against ωB97M-V": {"on_each_member's_sign": {"agree": 2, "disagree": 0}, "on_each_pair's_order": {"agree": 1, "disagree": 0}, "mean_difference": 54.5, "mean_absolute_difference_as_percent_of_the_mean_size": 26.4, "mean_absolute_difference_in_changes_between_members_as_percent_of_their_mean_size": 33.9}, "ωB97M(2) against ωB97M-V": {"on_each_member's_sign": {"agree": 2, "disagree": 0}, "on_each_pair's_order": {"agree": 1, "disagree": 0}, "mean_difference": 64.2, "mean_absolute_difference_as_percent_of_the_mean_size": 31.0, "mean_absolute_difference_in_changes_between_members_as_percent_of_their_mean_size": 55.7}, "CCSD(T) against ωB97M-V": {"on_each_member's_sign": {"agree": 2, "disagree": 0}, "on_each_pair's_order": {"agree": 1, "disagree": 0}, "mean_difference": 39.0, "mean_absolute_difference_as_percent_of_the_mean_size": 18.9, "mean_absolute_difference_in_changes_between_members_as_percent_of_their_mean_size": 22.0}}}, {"quantity": "the length of the bond that breaks, in Å", "methods_and_checks": ["Relaxed in PBE0-D3(BJ), in the DFT code. On 33 measured gas-phase bond lengths, PBE0-D3(BJ) is off by a mean of 0.009 Å (0.5%), and passes the marks that were set beforehand."], "members": [{"member": "VOI3", "PBE0-D3(BJ)": 2.491}, {"member": "NbOI3", "PBE0-D3(BJ)": 2.633}]}]}